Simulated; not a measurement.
{"material": "amorphous In₃₅Sn₃₅Mg₃₀ oxide", "nominal_atomic_percent": {"In": 13.86, "Mg": 11.88, "O": 60.4, "Sn": 13.86}, "how_its_cells_were_made": "The learned potential PET-MAD-S 1.6 cooled 6 melts of about 101 atoms (starting temperature 3500 to 3900 K) at 77 to 260 K/ps, with its pressure corrected to DFT's, to 45% of their starting temperature, and then to 300 K in a few ps. VASP, in r²SCAN+rVV10 without spin, then relaxed each glass's atoms and volume at 0 K. Springs kept the hot anions from pairing. So fast a quench leaves more disorder than a real glass has, and the composition may really crystallise or unmix.", "cells": 6, "density": {"method": "The volume that VASP's r²SCAN+rVV10 gave after the learned potential's quench.", "known_error": "It was 4% from the measured density (root mean square) in 45 oxide glasses and dense films.", "g_per_cm3": 5.93}, "thermal_conductivity": {"method": "Calculated by the harmonic theory of Allen and Feldman, in r²SCAN+rVV10 without spin, by our plane-wave PAW DFT code. That relaxed each cell's atoms again at its volume, to 0.003 eV/Å, and found its force constants by perturbation theory, at 500 eV and Γ. They were interpolated to 4×4×4 wavevectors, with the long-ranged forces of the Born charges. A mode's diffusivity sums its couplings to the others by the heat flux, and we gave that sum's delta function a Gaussian's standard deviation of 1.1 meV, which is four spacings of the lower half of the modes. The modes have Bose–Einstein statistics, and the structure is frozen at every temperature. Anharmonicity, the long free paths of sound waves, any electrons' heat and a film's interfaces are left out.", "known_error": "It usually reads low, and it failed its check on films. For about 55 bulk oxide glasses at room temperature, it gave a median 0.8 of the measured value, and 0.65 to 1.1 for eight in ten. About a quarter of those were measured as diffusivities, which we multiplied by our own heat capacities. For 19 oxide and nitride films the median was 0.8 too, but that range was 0.5 to 1.6, and it predicted the changes between one laboratory's films no better than assuming none. In–Zn and In–Ga–Zn oxides read 0.45 to 0.75, and no oxide of Hf or Zr could be checked. Other temperatures are nearly unchecked, and the cold values can be much lower still, as Si₃N₄'s was at 100 K.", "numerical_tests": "In tests on three to fourteen oxide cells each, other k-points, a higher cutoff or HSE06 moved the value at 300 K by under 2%. Twice the atoms moved Al₂O₃'s by 2%, and SiO₂'s by −1 ± 8%. VASP's force constants, with our own sum, agreed within 3% in two cells.", "at_300_k_w_per_m_k": 0.82, "its_standard_error_over_the_cells": 0.01, "by_cell_at_300_k_w_per_m_k": {"1": 0.823, "2": 0.838, "3": 0.824, "4": 0.766, "5": 0.851, "6": 0.82}, "thermal_diffusivity_at_300_k_mm2_per_s": 0.325, "by_temperature_w_per_m_k": {"100 K": 0.423, "150 K": 0.579, "200 K": 0.69, "250 K": 0.767, "300 K": 0.82, "400 K": 0.885, "500 K": 0.92, "600 K": 0.941}}, "minimum_thermal_conductivity": {"method": "Cahill and Pohl's formula, for comparison, with the speeds of sound from Voigt's averages of VASP's r²SCAN+rVV10 elastic constants. For those a learned potential proposed how the ions follow a strain.", "known_error": "For about 75 oxides and nitrides, the value at 300 K was a median 1.0 times the measured one, and 0.7 to 1.6 for eight in ten. Such cells' Young's moduli average about a fifth under the measured ones, so the speeds are probably a tenth low.", "longitudinal_and_transverse_speeds_km_per_s": [5.43, 2.8], "at_300_k_w_per_m_k": 1.0, "at_high_temperature_w_per_m_k": 1.1}, "thermodynamics": {"method": "Our harmonic sums over the same r²SCAN+rVV10 modes of our DFT code, at constant volume.", "known_error": "They weren't checked against measurements. They leave out anharmonicity, expansion, the glass transition and the configurational entropy.", "heat_capacity_j_per_g_k": {"100 K": 0.172, "150 K": 0.263, "200 K": 0.335, "250 K": 0.387, "300 K": 0.425, "400 K": 0.473, "500 K": 0.499, "600 K": 0.515}, "vibrational_entropy_at_300_k_j_per_k_and_mole_of_atoms": 19.8, "zero_point_energy_mev_per_atom": 66.3}, "vibrations": {"method": "Our sums over the same harmonic r²SCAN+rVV10 modes and Allen–Feldman diffusivities of our DFT code, with the cells pooled. A participation ratio is 1 where all atoms share a mode's energy equally.", "known_error": "They weren't checked against measurements. In four cells of various glasses, VASP's wavenumbers agreed within about 5 cm⁻¹ (root mean square). So small a cell describes the lowest band poorly, and overstates a localised mode's participation ratio.", "columns": ["per cent of the modes", "their mean diffusivity in mm²/s", "per cent of the conductivity at 300 K", "their mean participation ratio at Γ", "per cent of the infrared intensity at Γ, by the Born charges of every cell"], "by_wavenumber_per_cm": {"0 to 50": [1.3, 1.005, 5.4, 0.16, 0.2], "50 to 100": [7.1, 0.533, 15.0, 0.24, 1.2], "100 to 150": [10.0, 0.419, 16.3, 0.27, 2.2], "150 to 200": [9.2, 0.371, 12.9, 0.35, 4.0], "200 to 250": [8.3, 0.308, 9.3, 0.39, 5.8], "250 to 300": [7.6, 0.265, 7.0, 0.37, 8.0], "300 to 350": [7.8, 0.258, 6.7, 0.35, 9.7], "350 to 400": [7.7, 0.253, 6.0, 0.33, 11.2], "400 to 450": [7.1, 0.258, 5.3, 0.32, 15.5], "450 to 500": [7.1, 0.264, 5.0, 0.31, 11.7], "500 to 550": [6.6, 0.251, 4.0, 0.28, 11.2], "550 to 600": [6.1, 0.225, 3.0, 0.25, 7.6], "600 to 650": [5.5, 0.202, 2.2, 0.22, 5.2], "650 to 700": [4.6, 0.162, 1.3, 0.16, 3.8], "700 to 750": [2.6, 0.08, 0.3, 0.06, 1.8], "750 to 800": [1.2, 0.035, 0.1, 0.03, 1.0], "800 to 850": [0.1, 0.009, 0.0, 0.01, 0.1]}}, "dielectric_response": {"method": "Perturbation theory in r²SCAN+rVV10 by our DFT code, on a shifted 2×2×2 mesh, with the ions' part from the harmonic modes at Γ. One soft mode can dominate that part in a cell, so these are medians over every cell.", "known_error": "These weren't themselves checked against measurements. In 356 oxide cells both constants were a median 2% above those of a method in VASP, whose static constant erred by about 25% against measured oxides. That one was 1.6 to 1.8 times too high for five of nine films with much La or Zr, and only 0.4 to 0.6 of the four highest measured constants, those of Nb₂O₅, SrTa₂O₆, LaLuO₃ and a bismuth borate.", "electronic_dielectric_constant": 4.0, "static_dielectric_constant": 14.3, "mean_born_charges_e": {"In": 3.23, "Mg": 2.09, "O": -2.06, "Sn": 3.91}}, "notes_on_the_results": {"remarks": ["2 of the 6 melts showed Bragg peaks at first, and ended amorphous only when cooled again, faster."]}, "run_times": ["r²SCAN+rVV10 relaxation, perturbation theory with a field and Allen–Feldman sums in our DFT code, 6 runs (101 atoms): 541 to 657 s each on 16 vCPUs (AMD EPYC)."]}